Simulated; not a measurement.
{"material": "amorphous Ta₃₄Zr₃₀Y₂₀Sc₁₆ oxide", "nominal_atomic_percent": {"O": 66.56, "Sc": 5.35, "Ta": 11.37, "Y": 6.69, "Zr": 10.03}, "how_its_cells_were_made": "The learned potential PET-MAD-S 1.6 cooled 6 melts of about 100 atoms (starting temperature 4300 to 4500 K) at 95 to 99 K/ps, with its pressure corrected to DFT's, to 45% of their starting temperature, and then to 300 K in a few ps. VASP, in r²SCAN+rVV10 without spin, then relaxed each glass's atoms and volume at 0 K. Springs kept the hot anions from pairing. So fast a quench leaves more disorder than a real glass has, and the composition may really crystallise or unmix.", "cell": "Number 3 of 6. One cell's values scatter about the glass's.", "atoms_in_the_cell": {"O": 64, "Sc": 5, "Ta": 11, "Y": 6, "Zr": 10}, "structure": {"method": "A learned potential's quench, last relaxed in r²SCAN+rVV10 by our DFT code.", "cubic_cell_side_angstrom": 10.768, "positions_angstrom": {"O": [[9.4, 10.56, 1.04], [5.39, 2.08, 7.41], [0.94, 9.91, 3.58], [7.68, 3.21, 8.35], [2.77, 8.49, 10.52], [5.88, 10.3, 7.42], [2.46, 3.24, 1.28], [5.25, 7.91, 6.78], [7.86, 3.73, 0.16], [8.03, 0.87, 6.3], [9.17, 1.32, 9.2], [1.85, 8.16, 5.53], [5.27, 5.76, 10.15], [0.42, 8.15, 1.78], [4.37, 6.91, 1.74], [5.24, 3.1, 1.1], [6.44, 5.4, 2.06], [3.92, 4.75, 2.82], [1.21, 5.11, 5.44], [10.0, 2.92, 5.65], [3.38, 2.49, 5.93], [5.55, 4.77, 7.52], [3.02, 9.47, 7.78], [9.78, 8.2, 10.02], [9.26, 0.68, 3.63], [7.09, 1.58, 2.09], [2.16, 0.13, 5.74], [10.61, 0.21, 6.59], [6.29, 9.81, 1.18], [9.94, 6.48, 3.54], [6.96, 10.41, 4.17], [1.94, 1.54, 3.46], [9.17, 8.84, 3.67], [4.13, 7.4, 4.47], [8.17, 9.81, 8.61], [6.53, 5.82, 4.8], [3.24, 9.31, 2.57], [0.31, 3.54, 3.07], [7.6, 8.55, 5.94], [9.99, 5.49, 0.5], [5.72, 8.23, 9.34], [5.44, 2.88, 4.19], [4.2, 0.9, 2.63], [0.52, 3.07, 8.49], [1.03, 0.24, 10.59], [10.75, 2.84, 0.39], [6.26, 1.34, 9.92], [4.38, 10.43, 5.03], [7.16, 6.66, 7.95], [1.78, 6.88, 3.49], [3.59, 3.79, 9.68], [8.37, 3.75, 3.23], [7.08, 3.56, 5.96], [4.1, 5.05, 5.25], [8.86, 5.67, 5.79], [0.69, 9.5, 8.62], [3.7, 0.45, 10.47], [9.27, 5.04, 8.34], [2.06, 5.85, 0.75], [6.39, 7.86, 3.35], [3.0, 6.4, 7.34], [2.4, 1.06, 8.21], [10.38, 8.59, 5.82], [8.15, 7.85, 1.44]], "Sc": [[3.58, 2.78, 2.99], [3.86, 4.85, 0.7], [9.03, 10.17, 5.37], [8.12, 7.06, 4.4], [3.97, 0.55, 6.94]], "Ta": [[5.17, 6.04, 3.55], [5.07, 3.45, 5.98], [7.79, 4.97, 7.21], [2.47, 10.06, 9.56], [0.34, 8.12, 3.98], [1.13, 9.6, 6.75], [7.1, 3.58, 1.8], [6.84, 8.68, 7.84], [2.89, 10.67, 3.78], [9.8, 7.32, 0.82], [2.64, 6.33, 5.51]], "Y": [[6.11, 7.53, 0.68], [2.03, 2.36, 9.95], [5.7, 3.45, 9.48], [0.06, 1.2, 2.27], [1.08, 2.15, 6.56], [7.61, 1.98, 4.47]], "Zr": [[0.75, 4.41, 1.41], [4.81, 6.55, 8.27], [7.31, 1.07, 8.11], [7.94, 10.03, 2.43], [9.91, 10.32, 9.86], [5.41, 0.81, 0.89], [10.14, 4.5, 4.6], [2.53, 7.68, 1.61], [9.53, 3.37, 9.44], [5.67, 8.9, 4.97]]}}, "density": {"method": "The volume that VASP's r²SCAN+rVV10 gave after the learned potential's quench.", "known_error": "It was 4% from the measured density (root mean square) in 45 oxide glasses and dense films.", "g_per_cm3": 6.23}, "thermal_conductivity": {"method": "Calculated by the harmonic theory of Allen and Feldman, in r²SCAN+rVV10 without spin, by our plane-wave PAW DFT code. That relaxed the cell's atoms again at its volume, to 0.003 eV/Å, and found its force constants by perturbation theory, at 500 eV and Γ. They were interpolated to 4×4×4 wavevectors, with the long-ranged forces of the Born charges. A mode's diffusivity sums its couplings to the others by the heat flux, and we gave that sum's delta function a Gaussian's standard deviation of 1.2 meV, which is four spacings of the lower half of the modes. The modes have Bose–Einstein statistics, and the structure is frozen at every temperature. Anharmonicity, the long free paths of sound waves, any electrons' heat and a film's interfaces are left out.", "known_error": "It usually reads low, and it failed its check on films. For about 55 bulk oxide glasses at room temperature, it gave a median 0.8 of the measured value, and 0.65 to 1.1 for eight in ten. About a quarter of those were measured as diffusivities, which we multiplied by our own heat capacities. For 19 oxide and nitride films the median was 0.8 too, but that range was 0.5 to 1.6, and it predicted the changes between one laboratory's films no better than assuming none. In–Zn and In–Ga–Zn oxides read 0.45 to 0.75, and no oxide of Hf or Zr could be checked. Other temperatures are nearly unchecked, and the cold values can be much lower still, as Si₃N₄'s was at 100 K.", "at_300_k_w_per_m_k": 0.832, "along_x_y_and_z_at_300_k_w_per_m_k": [0.861, 0.802, 0.834], "by_temperature_w_per_m_k": {"100 K": 0.395, "150 K": 0.56, "200 K": 0.682, "250 K": 0.77, "300 K": 0.832, "400 K": 0.91, "500 K": 0.953, "600 K": 0.979}}, "dielectric_response": {"method": "Perturbation theory in r²SCAN+rVV10 by our DFT code, on a shifted 2×2×2 mesh, with the ions' part from the harmonic modes at Γ. One soft mode can dominate that part in a cell.", "known_error": "These weren't themselves checked against measurements. In 356 oxide cells both constants were a median 2% above those of a method in VASP, whose static constant erred by about 25% against measured oxides. That one was 1.6 to 1.8 times too high for five of nine films with much La or Zr, and only 0.4 to 0.6 of the four highest measured constants, those of Nb₂O₅, SrTa₂O₆, LaLuO₃ and a bismuth borate.", "electronic_dielectric_constant": 4.36, "static_dielectric_constant": 18.9, "mean_born_charges_e": {"O": -2.47, "Sc": 3.79, "Ta": 5.63, "Y": 3.95, "Zr": 5.33}}, "run_times": ["r²SCAN+rVV10 relaxation, perturbation theory with a field and Allen–Feldman sums in our DFT code (96 atoms): 534 s on 16 vCPUs (AMD EPYC)."]}